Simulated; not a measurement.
{"film": "amorphous In–Ga–Zn oxide (In:Ga:Zn = 2:1:2)", "defect": "an oxygen vacancy", "series": "Oxygen vacancies in amorphous In–Ga–Zn oxide (In:Ga:Zn = 2:1:2), from site to site", "method": "Plane-wave PAW DFT in our DFT code, at the one k-point (¼, ¼, ¼) and at the film's own fixed lattice. r²SCAN found the structures, with the middle of a smooth cutoff at 330 eV in the searches and then at 540 eV. HSE06, DD-PBE0 and HISS are single points at those structures, at 510 eV. DD-PBE0 has 1/ε∞ = 0.265 of exact exchange, by the film's calculated ε∞, and HISS is a double range-separated hybrid. An even number of electrons was relaxed without spin, and then tested for a lower magnetic state in r²SCAN, but in the hybrids only at saddles with a narrow gap. \"HSE06, relaxed\" is no single point, but has each structure converged again in HSE06. At each charge DFT relaxed starting structures about the site, and for a full shell that stayed there a learned potential proposed more. The lowest form at the site was taken, which needn't be the lowest in the cell. Where hops were searched, it then settled, step by step, into any lower minimum that it reaches with its electrons kept, either over less than 0.2 eV or, if that minimum is no hop away, by a way no higher than its lowest hop. Values are for the settled form unless they say otherwise. A vacancy lies at that O site of the perfect film which is left over when all O are matched to those by the least movement, so it can move while trapped electrons stay on some of the same metals. An ionised one often settles at another site, and its main level then includes that move. Annealing, which wasn't done, would let an ionised one find lower sites and the glass close up further about it, and so raise its levels. A formation energy has the Fermi level at the conduction edge, counts O from ½O₂ and H from ½H₂ at rest, and has Kumagai and Oba's correction for a charge's images. A level (q/q′) is the Fermi level at which those charges tie. Levels are counted from the same method's conduction edge in the perfect cell, with its atoms at rest, so a negative one is in the gap and a positive one in the band. That edge is at Γ, from a 2×2×2 mesh. Electrons that spread over more than a quarter of the atoms are the band's, and give no value. Atoms' shares and charges, lengths and harmonic wavenumbers are r²SCAN's. A free energy adds the ideal gas and three modes for each atom that comes or goes, and no other change in the film's vibrations or edges. To see whether the glass itself had relaxed, each full shell's form was undone, with any missing O put back in the best of up to 25 holes. A form one hop away wasn't, and may include such a gain. It's the end of one of the lowest few hops, and others may end lower. In, Ga and Zn count as bonded to O within 2.65, 2.35 and 2.5 Å, and to H within 2.45, 2.2 and 2.25. A bond to O is broken or made if it passes that by 0.15 Å on both sides. Coordinates are in Å from the O, the vacant site, the H or the middle of two H.", "film's_making": "The film is modelled by 7 cubic, periodic and stoichiometric cells of 161 atoms, with no surface and no hydrogen of their own. A learned potential cooled each from a melt, at 10 K/ps from 1,900 to 700 K, at no pressure. 1 more of this film's cells was dropped for beginning to crystallise. r²SCAN relaxed the cells to zero pressure, though a cube keeps a shear stress of about 1 GPa, and aged them: it put a vacancy (neutral, and +2) or a proton at each O, or a hydride beside each metal atom, relaxed, undid that and relaxed again, and kept any form that was over 0.04 eV lower with no O–O or metal–metal bond. A wider search can still find lower ones. A sputtered or ALD film isn't made so, and its structure may differ.", "known_errors": "At 34 sites r²SCAN's search was repeated with twice the effort and another seed. Of their 60 forms, 49 kept their energy within 0.05 eV. Seven came out lower, by up to 0.4 eV (about 30% of r²SCAN's gap), and four higher, by up to 0.75. Forms in five compositions were relaxed again in cells eight times as large, in r²SCAN at the lower cutoff and with no new search. Some bare vacancies then gave their electrons to the band, and fell by 0.4 to 1.5 eV (30% of r²SCAN's gap or more), so the small cell can hold forms that a film wouldn't. They were all three neutral ones whose filled level lay within 0.3 eV of the conduction edge, three of 13 from there to 0.7, and seven of nine at +1 within 0.6, but none of 13 deeper forms. With electrons kept at the defect, 39 levels moved by 0.05 eV (root mean square; 4% of that gap), and 81 formation energies by 0.06, but 20 others, in which more than five atoms move over 0.5 Å, by 0.18 (15%). At the same structures, 16 r²SCAN levels differed in VASP by 0.04 eV, and 40 formation energies by 0.07 (root mean squares; 3 and 5% of the gap). From each method's conduction edge, 29 levels lay on average 0.57 eV higher in r²SCAN than in the RPA with G₀W₀'s edge, and 0.40 higher in HSE06 (19 and 14% of G₀W₀'s gap). DD-PBE0's and HISS's differed from the RPA's by 2 and 5% of it (root mean squares), though their gaps are 17% wider. Where the ionised vacancy barely stays at its site, how far it settles depends on the search. ", "lab_check": "We found no measured thermodynamic level or formation energy of this defect in an amorphous film, so those and their trends with composition are unchecked. In crystalline ZnO, each method makes the vacancy deep, with no stable +1 charge, as is observed. Its filled level's depth there was 32% (1.0 eV) less than its absorption peak's energy in HSE06, which misses our bar of 0.8 eV, and 9 to 11% less in DD-PBE0 and HISS. With no bar set, 53 neutral vacancies' filled levels in amorphous InGaZnO₄ were compared with the mean optical depths of states in two sorts of transistor, which were put down to vacancies only by comparison with DFT. On average HSE06's were 17 and 31% too shallow, DD-PBE0's 36 and 13% too deep, and HISS's within 15%. HSE06's gap of amorphous InGaZnO₄ is 21% under measured ones, and DD-PBE0's and HISS's are 8 to 9% over.", "cell": {"atoms": "In28 Ga14 Zn28 O91", "side_Å": 12.82, "film's_density_g/cm³": 6.03}, "site": "cell 6, site 78 (InZn3), an O that was chosen at random, apart from its cell's others", "that_O_in_the_perfect_film": {"its_metals_(and_how_many_O_each_has)": "Zn at 1.96 Å (4 O), Zn at 2.08 Å (4 O), Zn at 2.11 Å (4 O), In at 2.16 Å (5 O)", "Bader_charge_e": -1.25, "electron's_potential_energy_over_the_mean_at_O_eV": -0.31, "atoms_within_3.5_Å_xyz": "O 0.00 0.00 0.00; Zn 0.75 1.67 -0.70; Zn 1.28 -0.75 -1.46; Zn -1.74 1.04 0.62; In 0.53 -0.60 2.00; O -1.15 0.80 2.50; O 2.52 0.78 -1.14; O 2.12 1.64 1.85; O -1.75 2.73 -0.39; O -0.36 -2.56 2.09; O 2.23 -2.33 -0.96; O 0.23 2.47 -2.39"}, "cell's_gap_eV": {"r²SCAN": 1.3, "HSE06": 2.38, "DD-PBE0": 3.22, "HISS": 3.32, "HSE06, relaxed": 2.44}, "calculated_static_permittivity_in_the_correction": 13.2, "charges": [{"charge": "+2", "starting_structures": "25, of which 3 went to another place or bonding", "has_settled_at_another_O_site": {"its_metals_(and_how_many_O_each_has)": "Zn at 1.99 Å (4 O), In at 2.18 Å (4 O), In at 2.24 Å (5 O), In at 2.31 Å (6 O)", "Bader_charge_e": -1.3, "electron's_potential_energy_over_the_mean_at_O_eV": -0.08}, "from_the_chosen_site_Å": 2.87, "film's_change": {"furthest_move": "O by 1.92 Å", "move_over_0.5_Å": "6 O and 3 In", "bonds_broken": "5 In–O and 1 Ga–O", "bonds_made": "4 In–O and 2 Zn–O"}, "atoms_within_3.5_Å_xyz": "O 0.97 -0.29 -1.59; Zn -0.77 0.28 -1.82; O -0.05 -1.67 1.47; In 1.47 -1.69 -0.21; In -0.18 2.32 1.19; Zn 1.06 -0.30 2.52; O -2.56 0.09 -1.39; O -0.33 1.00 2.77; O 2.54 -0.91 1.47; O 0.55 3.00 -0.59; In -2.16 -1.82 1.54; O 2.12 2.22 1.39; O -2.13 -2.73 -0.38", "formation_energy_eV": {"r²SCAN": 2.52, "HSE06": 2.72, "DD-PBE0": 3.46, "HISS": 3.62, "HSE06, relaxed": 2.76}, "of_which_the_images'_correction_in_r²SCAN_eV": 0.32, "a_lower_form_one_hop_away": {"hop": "the vacancy moves", "barrier_in_r²SCAN_eV": 0.29, "formation_energy_eV": {"r²SCAN": 1.52, "HSE06": 1.69, "DD-PBE0": 2.43, "HISS": 2.63, "HSE06, relaxed": 1.74}}, "formation_energy_at_the_chosen_site,_before_it_settles_eV": {"r²SCAN": 3.17, "HSE06": 3.37, "DD-PBE0": 4.11, "HISS": 4.26, "HSE06, relaxed": 3.42}}, {"charge": "+1", "starting_structures": "6, of which 4 gave electrons to the conduction band", "trapped_electrons": {"of_the_highest_filled_level": "In with 4 O has 30% (and gains 0.43 e)"}, "film's_change": {"furthest_move": "O by 1.50 Å", "move_over_0.5_Å": "2 O", "bonds_broken": "1 Ga–O", "bonds_made": "1 Zn–O"}, "trapped_electrons'_Kohn–Sham_level_eV": {"r²SCAN": -0.29, "HSE06": -0.72, "DD-PBE0": -1.46, "HISS": -1.16, "HSE06, relaxed": -0.86}, "formation_energy_eV": {"r²SCAN": 3.85, "HSE06": 3.82, "DD-PBE0": 4.2, "HISS": 4.36, "HSE06, relaxed": 3.84}, "of_which_the_images'_correction_in_r²SCAN_eV": 0.1}, {"charge": "0", "starting_structures": "35, of which 6 gave electrons to the conduction band", "trapped_electrons": {"of_the_highest_filled_level": "In with 4 O has 23% (and gains 0.73 e), Zn with 3 O has 15% (and gains 0.38 e)", "closest_of_those_metals": "In–Zn at 2.85 Å, against 3.54 in the perfect film"}, "film's_change": {"furthest_move": "O by 1.57 Å", "move_over_0.5_Å": "3 O and 1 Zn", "bonds_broken": "3 In–O, 1 Ga–O and 1 Zn–O", "bonds_made": "1 Zn–O"}, "atoms_within_3.5_Å_xyz": "Zn 0.58 1.28 -0.40; In 0.48 -0.55 1.80; Zn 1.13 -0.63 -1.92; O -0.11 0.96 -2.21; Zn -1.98 1.35 0.85; O 2.47 0.73 -1.20; O -1.30 0.92 2.56; O 1.89 -2.14 -1.01; O 1.11 3.09 0.01; O -1.80 2.78 -0.36; O -0.42 -2.51 2.18", "trapped_electrons'_Kohn–Sham_level_eV": {"r²SCAN": -0.8, "HSE06": -1.41, "DD-PBE0": -2.18, "HISS": -1.93, "HSE06, relaxed": -1.41}, "formation_energy_eV": {"r²SCAN": 3.69, "HSE06": 3.41, "DD-PBE0": 3.43, "HISS": 3.64, "HSE06, relaxed": 3.4}, "a_lower_form_one_hop_away": {"hop": "the vacancy moves", "barrier_in_r²SCAN_eV": 1.2, "formation_energy_eV": {"r²SCAN": 3.35, "HSE06": 3.22, "DD-PBE0": 3.28, "HISS": 3.8, "HSE06, relaxed": 3.22}}}], "level_(+2/0)_from_the_conduction_edge_eV": {"r²SCAN": 0.58, "HSE06": 0.34, "DD-PBE0": -0.02, "HISS": 0.01, "HSE06, relaxed": 0.32}, "that_level_with_the_lower_forms_one_hop_away_eV": {"r²SCAN": 0.92, "HSE06": 0.76, "DD-PBE0": 0.42, "HISS": 0.59, "HSE06, relaxed": 0.74}, "stable_charge_at_the_conduction_edge,_before_any_hop": {"r²SCAN": "+2", "HSE06": "+2", "DD-PBE0": "0", "HISS": "+2", "HSE06, relaxed": "+2"}, "those_methods_agree_on_it": false, "levels_with_every_charge_at_the_chosen_site_eV": {"(+2/0)": {"r²SCAN": 0.26, "HSE06": 0.02, "DD-PBE0": -0.34, "HISS": -0.31, "HSE06, relaxed": -0.01}, "(+2/+1)": {"r²SCAN": 0.68, "HSE06": 0.44, "DD-PBE0": 0.09, "HISS": 0.1, "HSE06, relaxed": 0.42}, "(+1/0)": {"r²SCAN": -0.16, "HSE06": -0.41, "DD-PBE0": -0.77, "HISS": -0.72, "HSE06, relaxed": -0.44}}, "correlation_energy_U_there,_the_second_electron's_level_less_the_first's_eV": {"r²SCAN": -0.84, "HSE06": -0.86, "DD-PBE0": -0.87, "HISS": -0.82, "HSE06, relaxed": -0.86}, "repeats": [{"method": "Exact exchange with RPA correlation in our DFT code, on r²SCAN's orbitals, with a screening cutoff of 200 eV and at the same k-point and structures. The program warns of so coarse a mesh, but in one InGaZnO₄ cell a 2×2×2 one moved a level and two barriers by under 0.01 eV (about 1% of a barrier). The gap and the edge are G₀W₀'s, on r²SCAN, with a 2×2×2 mesh and a screening cutoff of 100 eV, and the images' correction is r²SCAN's.", "cell's_gap_eV": 2.65, "level_(+2/0)_from_the_conduction_edge_eV": 0.01}], "notes": ["At charge +1, in r²SCAN, the highest filled level lies over the conduction edge or within 0.6 eV of it, so in a larger cell the band may take its electrons.", "In DD-PBE0, the other charge is the stable one after that hop."], "note_on_the_runs": "A run of rough relaxations has up to four, with the time of all and the steps of the longest.", "run_times": ["rough r²SCAN relaxations of a search, in our DFT code, 41 runs (160 to 161 atoms): 39 to 896 s each on 8 vCPUs (AMD EPYC, Intel Xeon).", "relaxations with a learned potential, and not DFT, 2 runs (160 atoms): 12 s each on one shared H100.", "r²SCAN relaxation and single point, in our DFT code, 5 runs (160 to 161 atoms): 216 to 510 s each on 8 vCPUs (AMD EPYC).", "single points in HSE06, DD-PBE0, HISS, with the search for lower states, in our DFT code, 5 runs (160 to 161 atoms): 38 to 98 s each on one H200.", "HSE06 relaxation and single point, in our DFT code, 5 runs (160 to 161 atoms): 20 to 39 s each on one H200.", "rough r²SCAN relaxations of a search, in our DFT code, 3 runs (160 atoms): 239 to 322 s each on 4 vCPUs (AMD EPYC).", "the molecule O₂ in each method, in our DFT code (2 atoms): 48 s on one H200.", "r²SCAN force constants by finite differences, in our DFT code (161 atoms): 216 s on 8 vCPUs (AMD EPYC).", "single point with r²SCAN, then GW, in our DFT code (161 atoms): 39 s on one H200.", "single point with r²SCAN, then the RPA, in our DFT code, 2 runs (160 atoms): 86 to 89 s each on one H200.", "r²SCAN relaxation and single point, in our DFT code (161 atoms): 12 s on one H200.", "single points in r²SCAN, HSE06, DD-PBE0, HISS, with the search for lower states, in our DFT code (161 atoms): 153 s on one H200.", "single points in HSE06, with the search for lower states, in our DFT code (161 atoms): 38 s on one H200."]}